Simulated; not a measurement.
{"formula": "C12H10CoKN10", "space_group": "C2/c", "property": "orbital make-up of the electronic states", "method": {"name": "r²SCAN+rVV10, with Löwdin's projections of the states", "program": "our DFT code", "known_error": "In our tests on 61 crystals, our DFT code and VASP agreed within 0.05 eV on a centre and 1 point on a share nine times in ten, but another choice of orbitals often changes a share by 10 to 60% of itself, and typically moves a centre by 0.1 eV, or by 0.3 for an early metal's d and 0.7 for a metal's p."}, "notes": ["Our DFT code projects the states on free atoms' orbitals, made orthogonal by Löwdin's method, and our own script averages over energy, so counts and shares are approximate.", "A shell's centre is the mean energy of the middle 80% of its filled states, over all its element's atoms, and its marks are the means around their 10% and 90% points. Its count includes its share of the bonds, so a formally empty shell has one too.", "Energies are from the valence-band top, and states are counted down to −12 eV, or −17 for K 3p. A shell may have gaps between its marks, so its centre is a mean and needn't be a level. Weight in a distant band can pull a mark far out, and the centre too.", "The shares of the highest filled and the lowest empty state are means over any states that are degenerate with them. Those within 0.3 eV can differ, since a flatter band nearby can outweigh that state.", "The rest of the states lies in shells that aren't named, such as most elements' outer s, or in no orbital, as between the atoms. Most metals' empty p shells aren't projected on, so their neighbours' counts and shares take in part of that weight.", "The remaining notes are on the crystal's structure and ground state.", "The gap in r²SCAN+rVV10 is typically 20 to 30% too narrow, by our tests."], "caution": "Some of these results are doubtful; see the notes after them.", "structure": {"cell": {"a": 13.161, "b": 8.715, "c": 14.898, "beta": 111.92}, "sites": [["K", "4e", 0, 0.2478, 0.25], ["Co", "4c", 0.25, 0.25, 0], ["C", "8f", 0.118, 0.3494, 0.568], ["C", "8f", 0.12, 0.2228, 0.6971], ["C", "8f", 0.1248, 0.1185, 0.6311], ["C", "8f", 0.1598, 0.273, 0.0715], ["C", "8f", 0.1665, 0.0858, 0.9291], ["C", "8f", 0.1676, 0.3961, 0.9087], ["N", "8f", 0.1077, 0.2902, 0.119], ["N", "8f", 0.1208, 0.022, 0.3871], ["N", "8f", 0.1166, 0.3649, 0.6563], ["N", "8f", 0.1208, 0.4913, 0.8541], ["N", "8f", 0.1236, 0.2004, 0.552], ["H", "8f", 0.114, 0.44, 0.5178], ["H", "8f", 0.1112, 0.467, 0.687], ["H", "8f", 0.1178, 0.2082, 0.7678], ["H", "8f", 0.1227, 0.1523, 0.4889], ["H", "8f", 0.1279, -0.0049, 0.633]], "relaxed_in": "r²SCAN+rVV10", "starting_structure": "a measured one from the Crystallography Open Database"}, "values": {"filled_shells": {"K 3p": {"electrons_per_atom": 6.0, "centre_eV": -10.94, "lower_mark_eV": -11.0, "upper_mark_eV": -10.9}, "Co 3d": {"electrons_per_atom": 7.6, "centre_eV": -1.82, "lower_mark_eV": -5.2, "upper_mark_eV": -0.3}, "C 2p": {"electrons_per_atom": 2.6, "centre_eV": -3.89, "lower_mark_eV": -8.2, "upper_mark_eV": -0.6}, "N 2p": {"electrons_per_atom": 3.6, "centre_eV": -3.46, "lower_mark_eV": -9.0, "upper_mark_eV": -1.2}, "H 1s": {"electrons_per_atom": 0.6, "centre_eV": -7.06, "lower_mark_eV": -10.9, "upper_mark_eV": -5.0}}, "shares_within_0.3_eV_of_the_valence_band_top_percent": {"C 2p": 74, "N 2p": 13, "Co 3d": 13, "the rest": 1}, "shares_within_0.3_eV_of_the_conduction_band_bottom_percent": {"Co 3d": 43, "C 2p": 13, "N 2p": 4, "H 1s": 1, "the rest": 38}, "shares_of_the_highest_filled_state_percent": {"C 2p": 71, "N 2p": 15, "Co 3d": 13}, "shares_of_the_lowest_empty_state_percent": {"Co 3d": 43, "C 2p": 13, "N 2p": 4, "H 1s": 1, "the rest": 39}}, "ground_state": {"method": "r²SCAN+rVV10", "program": "our DFT code", "energy_above_hull_meV_per_atom": 200, "magnetic_order": "none"}, "notes_on_the_results": {"notes": ["What a shell has below the lowest energy that is counted, as in the 2s bands of N, O and F, is left out, so its count can be short. That limit may run through a band here, so the marks and centres of H 1s may depend on it.", "The highest energy at which K 3p holds most of the states is −10.90 eV, and the next band begins 0.65 eV above that."]}, "run_times": {"this_property": ["Our DFT code, r²SCAN+rVV10 single point with density of states (68 atoms, 4×4×4 k-mesh, 8×8×8 k-mesh for the density of states): 4.8 min on 16 vCPUs (AMD EPYC)."]}}